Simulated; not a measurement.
{"formula": "AgInF4", "space_group": "P2_1/c", "property": "infrared spectrum", "method": {"name": "r²SCAN, from the harmonic vibrations at Γ and the Born charges", "program": "dft", "known_error": "In our tests of r²SCAN on 200 measured infrared and Raman lines of 41 crystals, half of the frequencies were within 1.6% and nine in ten within 7%, soft ones worst, but no intensity was compared with a measurement."}, "notes": ["By symmetry, the optical modes are 6Ag + 6Bg, seen in Raman spectra alone; and 11Au + 10Bu, seen in infrared spectra alone.", "Only a few kinds of bond are examined in naming a mode's motion, so it may also stretch others.", "The lines are at their harmonic, transverse frequencies. Stability away from Γ wasn't calculated. Intensities are areas, averaged over directions and for a mole of the formula as it's written. A relative one has the largest as 100, and is null where symmetry forbids the line. Brackets give the direction of the field that is absorbed. Only the main shares of the kinetic energy are given.", "The remaining notes are on the crystal's structure and ground state.", "r²SCAN puts Cu's and Ag's filled d levels too high, so such a compound's gap is typically 1 to 2 eV too narrow, and can close."], "structure": {"cell": {"a": 5.882, "b": 5.336, "c": 5.649, "beta": 97.83}, "sites": [["Ag", "2a", 0, 0, 0], ["In", "2d", 0.5, 0, 0.5], ["F", "4e", 0.1866, 0.1479, 0.3856], ["F", "4e", 0.384, 0.6804, 0.2945]], "relaxed_in": "r²SCAN", "starting_structure": "a calculated one from the Open Quantum Materials Database"}, "values": {"infrared_active_lines": 21, "strongest_line_cm-1": 503, "its_intensity_km_per_mol": 217, "total_intensity_km_per_mol": 1203, "highest_polar_longitudinal_frequency_cm-1": 555, "lines": [{"frequency_cm-1": 29, "symmetry": "Au (∥ b)", "relative_intensity": 2, "raman_active": false, "kinetic_energy": "Ag 89%"}, {"frequency_cm-1": 35, "symmetry": "Bu (⊥ b)", "relative_intensity": 9, "raman_active": false, "kinetic_energy": "Ag 77%, F 16%"}, {"frequency_cm-1": 49, "symmetry": "Bu (⊥ b)", "relative_intensity": 5, "raman_active": false, "kinetic_energy": "Ag 51%, F 33%, In 17%"}, {"frequency_cm-1": 55, "symmetry": "Au (∥ b)", "relative_intensity": 4, "raman_active": false, "kinetic_energy": "Ag 41%, In 34%, F 25%"}, {"frequency_cm-1": 80, "symmetry": "Bu (⊥ b)", "relative_intensity": 21, "raman_active": false, "kinetic_energy": "F 51%, In 30%, Ag 19%"}, {"frequency_cm-1": 83, "symmetry": "Au (∥ b)", "relative_intensity": 1, "raman_active": false, "kinetic_energy": "Ag 57%, F 25%, In 18%"}, {"frequency_cm-1": 83, "symmetry": "Ag", "relative_intensity": null, "raman_active": true, "kinetic_energy": "F 100%"}, {"frequency_cm-1": 101, "symmetry": "Au (∥ b)", "relative_intensity": 5, "raman_active": false, "kinetic_energy": "Ag 35%, F 34%, In 32%"}, {"frequency_cm-1": 128, "symmetry": "Ag", "relative_intensity": null, "raman_active": true, "kinetic_energy": "F 100%"}, {"frequency_cm-1": 135, "symmetry": "Bu (⊥ b)", "relative_intensity": 31, "raman_active": false, "kinetic_energy": "F 58%, Ag 29%"}, {"frequency_cm-1": 139, "symmetry": "Au (∥ b)", "relative_intensity": 19, "raman_active": false, "kinetic_energy": "F 74%, In 19%"}, {"frequency_cm-1": 142, "symmetry": "Bg", "relative_intensity": null, "raman_active": true, "kinetic_energy": "F 100%"}, {"frequency_cm-1": 147, "symmetry": "Bu (⊥ b)", "relative_intensity": 6, "raman_active": false, "kinetic_energy": "F 57%, Ag 23%, In 19%"}, {"frequency_cm-1": 163, "symmetry": "Au (∥ b)", "relative_intensity": 1, "raman_active": false, "kinetic_energy": "F 46%, In 36%, Ag 18%"}, {"frequency_cm-1": 167, "symmetry": "Bg", "relative_intensity": null, "raman_active": true, "kinetic_energy": "F 100%"}, {"frequency_cm-1": 174, "symmetry": "Au (∥ b)", "relative_intensity": 24, "raman_active": false, "kinetic_energy": "F 50%, In 45%"}, {"frequency_cm-1": 182, "symmetry": "Ag", "relative_intensity": null, "raman_active": true, "kinetic_energy": "F 100%"}, {"frequency_cm-1": 195, "symmetry": "Bu (⊥ b)", "relative_intensity": 0, "raman_active": false, "kinetic_energy": "In 58%, F 26%, Ag 16%"}, {"frequency_cm-1": 239, "symmetry": "Bu (⊥ b)", "relative_intensity": 60, "raman_active": false, "kinetic_energy": "F 78%"}, {"frequency_cm-1": 248, "symmetry": "Ag", "relative_intensity": null, "raman_active": true, "kinetic_energy": "F 100%"}, {"frequency_cm-1": 269, "symmetry": "Bg", "relative_intensity": null, "raman_active": true, "kinetic_energy": "F 100%"}, {"frequency_cm-1": 280, "symmetry": "Au (∥ b)", "relative_intensity": 22, "raman_active": false, "kinetic_energy": "F 84%"}, {"frequency_cm-1": 284, "symmetry": "Bg", "relative_intensity": null, "raman_active": true, "kinetic_energy": "F 100%"}, {"frequency_cm-1": 291, "symmetry": "Au (∥ b)", "relative_intensity": 17, "raman_active": false, "kinetic_energy": "F 61%, In 39%", "motion": "stretches In–F"}, {"frequency_cm-1": 310, "symmetry": "Bu (⊥ b)", "relative_intensity": 53, "raman_active": false, "kinetic_energy": "F 59%, In 40%", "motion": "stretches In–F"}, {"frequency_cm-1": 376, "symmetry": "Bg", "relative_intensity": null, "raman_active": true, "kinetic_energy": "F 100%", "motion": "stretches In–F"}, {"frequency_cm-1": 381, "symmetry": "Ag", "relative_intensity": null, "raman_active": true, "kinetic_energy": "F 100%", "motion": "stretches In–F"}, {"frequency_cm-1": 444, "symmetry": "Bu (⊥ b)", "relative_intensity": 79, "raman_active": false, "kinetic_energy": "F 90%", "motion": "stretches In–F"}, {"frequency_cm-1": 462, "symmetry": "Au (∥ b)", "relative_intensity": 79, "raman_active": false, "kinetic_energy": "F 90%", "motion": "stretches In–F"}, {"frequency_cm-1": 479, "symmetry": "Ag", "relative_intensity": null, "raman_active": true, "kinetic_energy": "F 100%", "motion": "stretches In–F"}, {"frequency_cm-1": 499, "symmetry": "Au (∥ b)", "relative_intensity": 15, "raman_active": false, "kinetic_energy": "F 81%, In 18%", "motion": "stretches In–F"}, {"frequency_cm-1": 503, "symmetry": "Bu (⊥ b)", "relative_intensity": 100, "raman_active": false, "kinetic_energy": "F 81%, In 19%", "motion": "stretches In–F"}, {"frequency_cm-1": 533, "symmetry": "Bg", "relative_intensity": null, "raman_active": true, "kinetic_energy": "F 100%", "motion": "stretches In–F"}]}, "ground_state": {"method": "r²SCAN", "program": "dft", "energy_above_hull_meV_per_atom": 18, "magnetic_order": "none"}, "notes_on_the_results": {"notes": ["The Born charges, as means over directions and each element's atoms, are 1.33 for Ag, 3.25 for In and −1.15 for F. A line's dipole needn't follow from the mean Born charges, since their principal values run from 1.00 to 1.61 for Ag and from −1.73 to −0.74 for F."]}, "run_times": {"this_property": ["r²SCAN DFPT Γ-point phonons, permittivity and Born charges with their ground state (12 atoms, 126 k-points, further k-points of its own for the field's response): 63 s on 16 vCPUs (AMD EPYC)."]}}